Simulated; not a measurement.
{"formula": "TaCoNiZn", "space_group": "F-43m", "property": "magnetic ordering temperature, exchange couplings and magnons", "method": {"name": "r²SCAN linear response, with a classical Monte Carlo", "program": "The DFT code and UppASD 6.0.2"}, "notes": ["The spins are turned slightly, with all the electrons free to relax, and the energy is mapped on E = −Σ J e·e over pairs of unit vectors, so a positive J favours parallel spins.", "The Curie–Weiss temperature is much rougher than an ordering temperature, and can have the wrong sign where couplings compete.", "A coupling's neighbours are the number of such pairs that an atom of its first site has, on average.", "The values leave out spin–orbit coupling.", "The remaining notes are on the crystal's structure and ground state.", "r²SCAN puts the magnetic metals Cr, Fe and Co too low in energy beside many of their compounds, so one that has been made can seem unstable, most of all where that element is among its competing phases.", "r²SCAN can give a metal moments that are too large, or that the real one lacks, and can choose the wrong order."], "caution": "Some of these results are doubtful; see the notes after them.", "structure": {"cell": {"a": 5.916}, "sites": [["Ta", "4a", 0, 0, 0], ["Co", "4c", 0.25, 0.25, 0.25], ["Ni", "4d", 0.75, 0.75, 0.75], ["Zn", "4b", 0.5, 0.5, 0.5]], "relaxed_in": "r²SCAN", "starting_structure": "a calculated one from the Alexandria database"}, "values": {"curie_temperature_K": 197, "mean_field_temperature_K": 213, "curie_weiss_temperature_K": 213, "model_keeps_the_order": true, "magnon_bandwidth_meV": 74, "spin_wave_stiffness_meV_Å2": 404, "exchange_stiffness_pJ_per_m": 6.2, "mean_spins_with_what_they_induce_μB": {"Co": 1.99}, "chief_couplings": [{"pair": "Co–Co", "distance_Å": 4.18, "neighbours": 12, "J_meV": -0.12}, {"pair": "Co–Co", "distance_Å": 5.92, "neighbours": 6, "J_meV": 3.8}, {"pair": "Co–Co", "distance_Å": 7.25, "neighbours": 24, "J_meV": 1.12}, {"pair": "Co–Co", "distance_Å": 8.37, "neighbours": 12, "J_meV": 0.48}, {"pair": "Co–Co", "distance_Å": 9.35, "neighbours": 24, "J_meV": 0.12}, {"pair": "Co–Co", "distance_Å": 11.83, "neighbours": 6, "J_meV": -0.31}]}, "ground_state": {"method": "r²SCAN", "program": "dft", "energy_above_hull_meV_per_atom": 11, "magnetic_order": "ferromagnetic"}, "notes_on_the_results": {"notes": ["In this calculation it is a metal. The moment on Ni (0.56 μB) counts as induced, and not as a spin. Induced moments are by Hirshfeld's partitioning.", "All of one atom's couplings add up to: Co +55.0 meV. The model fades them out between 12 and 24 Å, and each sum is of the faded ones, though the chief couplings are given whole.", "In the model this order is stable against every small turn, so no spiral, canting or other order lies lower.", "The magnons are from linear spin-wave theory without anisotropy. The higher magnons would be broadened by the electrons' spin flips.", "The response is on a k-mesh of 1,728 points, with a smearing of 0.1 eV.", "A metal's distant couplings converge slowly. In our test on 142 metals of up to 16 atoms, by the force theorem, a k-mesh 1.5 times as fine, with the couplings faded out by 36 Å, changed the mean-field temperature by a median 1%. It changed those stiffnesses and magnon speeds that we would give as values by a median 3%, and one in ten by over 14%, and it reversed the order's stability against small turns in 9 of the metals.", "The remaining notes are on the crystal's structure and ground state.", "The crystal's relaxation moved far from the starting structure.", "The crystal's relaxation began in space group I-4m2 with 4 atoms in the primitive cell, and ended within 0.03 Å of the higher symmetry of space group F-43m."]}, "run_times": {"this_property": ["r²SCAN single point (4 atoms, 7×7×7 k-mesh, spin-polarised, light settings): 6 s on 4 vCPUs (AMD EPYC).", "r²SCAN single point with exchange couplings (4 atoms, 12×12×12 k-mesh, spin-polarised): 9.2 min on 8 vCPUs (Intel Xeon).", "UppASD, classical Heisenberg Monte Carlo temperature scan with the model's ground state and spin waves (1 spin and 530 couplings per cell, supercells of some thousands of spins): 7.0 min on 2 vCPUs (AMD EPYC).", "Together these used 88 vCPU-minutes."]}}